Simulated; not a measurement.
{"formula": "CoBe5", "space_group": "F-43m", "property": "surface energy and work function", "of": {"face": "(1 0 0)", "terminations": ["Be, with 2 Be at 0.72 Å beneath it as cut", "2 Be, with Co at 0.72 Å beneath it as cut"]}, "method": {"name": "r²SCAN on a slab", "program": "dft", "known_error": "In our r²SCAN tests on four faces of Fe and Ni, work functions were 0.25 to 1.0 eV too low, and Fe's mean surface energy matched measurement; other magnets' are untested."}, "notes": ["The slab was started in the crystal's magnetic order, and no other was tried at the face.", "The surface stress is rough: in our test on one face of a metal, it went from 0.8 to 1.9 N/m with the mesh and the thickness.", "The cut breaks 60.2 Be–Be (2.03 to 2.39 Å) and 36.1 Co–Be (2.39 to 2.50 Å) bonds per nm², for the two new faces together.", "The slab's two sides differ, so its energy and stress are their means, and any pair of numbers is in the order of the terminations.", "The slab is bare and stoichiometric. A learned potential (PET-OMat) chose its cut and starting positions, from which r²SCAN relaxed it, with its middle held. A reconstruction may have been missed, and no other thickness was tried.", "The remaining notes are on the crystal's structure and ground state.", "r²SCAN puts the magnetic metals Cr, Fe and Co too low in energy beside many of their compounds, so one that has been made can seem unstable, most of all where that element is among its competing phases."], "caution": "Some of these results are doubtful; see the notes after them.", "values": {"mean_surface_energy_J_per_m2": 2.62, "work_function_eV": [4.8, 4.7], "mean_tensile_surface_stress_averaged_over_directions_N_per_m": -0.3, "outer_atoms_move_out_from_slab_middle_A": [{"Be": -0.44}, {"Be": -0.11}]}, "structure": {"cell": {"a": 5.763}, "sites": [["Co", "4a", 0, 0, 0], ["Be", "4c", 0.25, 0.25, 0.25], ["Be", "16e", 0.6257, 0.6257, 0.6257]], "relaxed_in": "r²SCAN", "starting_structure": "a calculated one from the Materials Project", "slab": {"atoms": 24, "thickness_A": 11.5, "surface_cell": {"a": 4.07, "b": 4.07, "gamma": 90.0}}}, "ground_state": {"method": "r²SCAN", "program": "dft", "energy_above_hull_meV_per_atom": 10, "magnetic_order": "ferromagnetic", "kind_of_order_is_decided_in_this_method": false}, "notes_on_the_results": {"notes": ["Those differ slightly, which adds to the error of any difference between the runs, and can by itself fail a check.", "Another cut of this face gives 2.62 J/m², as the mean of its two sides.", "Another cut of this face gives 2.66 J/m².", "The remaining notes are on the crystal's structure and ground state.", "The magnetic order is undecided, since the lowest states are too close to rank with confidence. DFT often gives a metal weak moments that the real one lacks, so this one's may not be real."]}, "run_times": {"this_property": ["The learned potential PET-OMat, first guess at the structure, which DFT may not use (6 atoms): 7 s on 4 vCPUs (AMD EPYC).", "The learned potential PET-OMat, screening and relaxations of candidate slabs, 3 runs (at most 96 atoms): from 64 s (1 face) to 3.7 min (7 faces) on 16 vCPUs (AMD EPYC), summing to 6.0 min.", "r²SCAN relaxation in a fixed cell, 5 runs (spin-polarised, cell with vacuum): from 28 s (24 atoms, 81 k-points, 5 steps) to 57 s (48 atoms, 45 k-points, 5 steps) on 16 vCPUs (AMD EPYC), summing to 3.2 min.", "r²SCAN single point, 8 runs (spin-polarised): from 20 s (24 atoms, 196 k-points, cell with vacuum) to 76 s (48 atoms, 98 k-points, cell with vacuum) on 16 vCPUs (AMD EPYC), summing to 7.0 min.", "r²SCAN single point, 3 runs (6 atoms, spin-polarised): from 80 s (3,920 k-points) to 2.8 min (4,480 k-points) on 4 vCPUs (Intel Xeon), summing to 5.6 min.", "r²SCAN relaxation in a fixed cell (30 atoms, 63 k-points, spin-polarised, cell with vacuum, 5 steps): 4.0 min on 16 vCPUs (AMD EPYC).", "Together these used 5.7 vCPU-hours.", "These runs were for 6 cuts of its faces together."]}}